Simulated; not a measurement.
{"formula": "Cs4Ca3H10", "space_group": "I4/mmm", "property": "spin–orbit splittings at the band edges", "method": {"name": "r²SCAN with spin–orbit coupling", "program": "dft", "known_error": "In our tests on 11 semiconductors with no atom heavier than tellurium, r²SCAN's split-off energies were typically 5% under the measured ones (in Carrier and Wei, arXiv:cond-mat/0403409), while its gaps are usually too narrow, and its spin splittings have had only one test against measurement (Sakano et al., arXiv:1205.3005)."}, "notes": ["The bands, and so the gap, were made self-consistent with spin–orbit coupling, with no atom moved.", "The crystal has an inversion, which with time reversal keeps every level twofold, so no band's spins are split.", "Coordinates of k are in the reciprocal axes of the conventional cell.", "The remaining notes are on the crystal's structure and ground state.", "The gap in r²SCAN is typically 20 to 30% too narrow, by our tests."], "structure": {"cell": {"a": 4.598, "c": 33.935}, "sites": [["Cs", "4e", 0, 0, 0.2966], ["Cs", "4e", 0, 0, 0.4321], ["Ca", "2a", 0, 0, 0], ["Ca", "4e", 0, 0, 0.136], ["H", "4c", 0, 0.5, 0], ["H", "4e", 0, 0, 0.0678], ["H", "4e", 0, 0, 0.2034], ["H", "8g", 0, 0.5, 0.1362]], "relaxed_in": "r²SCAN", "starting_structure": "a calculated one from the Alexandria database"}, "values": {"r²SCAN_gap_without_the_coupling_eV": 3.46, "r²SCAN_gap_with_the_coupling_eV": 3.46, "valence_top_at": "zone-boundary point k = (0.5, 0, 0.5)", "conduction_bottom_at": "zone-boundary point k = (0.5, 0, 0.5)", "valence_spin_splitting_meV": 0, "valence_spin_splitting_coefficient_α_eV_Å": 0, "conduction_spin_splitting_meV": 0, "conduction_spin_splitting_coefficient_α_eV_Å": 0}, "ground_state": {"method": "r²SCAN", "program": "dft", "energy_above_hull_meV_per_atom": 4, "magnetic_order": "none"}, "notes_on_the_results": {"notes": ["Without the coupling, neither edge is a threefold level that lies clear of the other bands, so no split-off energy is given."]}, "run_times": {"this_property": ["r²SCAN+SOC single point with band energies (17 atoms, 25 k-points, with a search for the band edges over many further k-points): 9 s on 16 vCPUs (AMD EPYC)."]}}